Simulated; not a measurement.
{"formula": "Rb2FeCrF6", "space_group": "I4/mmm", "property": "relaxed structure and formation energy", "method": {"name": "r²SCAN+U (U = 2.5 eV on Fe and 1 eV on Cr)", "program": "dft", "known_error": "On oxides and halides with a U in our tests, it missed measured formation enthalpies by 0.03 eV per atom and volumes by 1% on average. Its competing phases and elements may have used any of our builds. Put on one zero, their energies agreed within 0.13 meV per atom in nine of ten, but about one magnetic run in fifty ended in another state."}, "notes": ["A learned potential took the relaxation's first steps, and DFT finished it. No distortion of lower symmetry was looked for, except any that an order of spins or orbitals brings, so the crystal may be unstable against one.", "The hull is built from a list of measured and predicted phases of these elements, in the same method. Most of those were relaxed by a learned potential and then loosely by DFT, which in a few left the potential's cell as it was.", "The energies of the metals with a U, and of O₂, F₂ and Cl₂, each have a shift that is fitted to measured formation enthalpies.", "In our tests on fluorides of Cr and Co, the method favoured the metal's higher valence by about 0.2 eV per metal atom, which bears on the energy above the hull.", "A label such as F1 counts that element's sites, in the structure's order.", "The formation energy is relative to bcc Rb, Fe's fitted energy, Cr's fitted energy and F₂'s fitted energy.", "Our list of phases has no other structure of this formula, so none was compared.", "Its gap is called direct or indirect in the zone of the magnetic cell, which is twice as large as the crystal's primitive cell and folds its bands.", "In our tests on five chlorides and bromides, the gap in r²SCAN with a U was up to 1.5 eV too narrow. We have tested no fluoride, whose gap may be several eV too narrow.", "r²SCAN+U can choose the wrong magnetic order, or give one to a crystal that really has none."], "caution": "Some of these results are doubtful; see the notes after them.", "values": {"formation_energy_eV_per_atom": -2.835, "energy_above_hull_meV_per_atom": 49, "band_gap_eV": 2.38, "gap_is_direct": false, "least_direct_gap_eV": 2.41, "density_g_per_cm3": 4.32, "volume_Å3_per_atom": 15.09, "magnetic_order": "antiferromagnetic", "kind_of_order_is_decided_in_this_method": true, "net_moment_μB_per_formula_unit": 0.0, "dimensions_of_bonding": 3, "is_polar": false, "nearest_neighbours_Å": {"Fe–F": 1.97, "Cr–F": 1.99, "Rb–F": 2.94}, "neighbours": {"Rb": "12 F (4 at 2.94 and 8 at 3.02 Å) [RbF₁₂ cuboctahedron]", "Fe": "6 F (2 at 1.97 and 4 at 2.15 Å) [FeF₆ octahedron]", "Cr": "6 F (4 at 1.99 and 2 at 2.44 Å) [CrF₆ octahedron, uneven bonds]", "F1": "1 Fe at 1.97 Å, 1 Cr at 2.44 Å (Fe–F–Cr 180°) and 4 Rb at 2.94 Å", "F2": "1 Cr at 1.99 Å, 1 Fe at 2.15 Å (Cr–F–Fe 180°) and 4 Rb at 3.02 Å"}, "shortest_distances_of_other_pairs_Å": {"Rb–Fe": 3.66, "Rb–Cr": 3.66}, "lowest_mixture_of_other_formulas": [{"formula": "Rb2CrF5", "space_group": "Pnma", "share_of_atoms": 0.8, "formation_energy_eV_per_atom": -3.13, "structure_is_from": "the Materials Project"}, {"formula": "FeF2", "space_group": "P4_2/mnm", "share_of_atoms": 0.15, "formation_energy_eV_per_atom": -2.537, "structure_is_from": "the Materials Project"}, {"formula": "Fe", "share_of_atoms": 0.05}], "energy_above_that_mixture_meV_per_atom": 49}, "structure": {"cell": {"a": 5.853, "c": 8.81}, "sites": [["Rb", "4d", 0, 0.5, 0.25], ["Fe", "2a", 0, 0, 0], ["Cr", "2b", 0, 0, 0.5], ["F", "4e", 0, 0, 0.2232], ["F", "8h", 0.2595, 0.2595, 0]], "relaxed_in": "r²SCAN+U (U = 2.5 eV on Fe and 1 eV on Cr)", "before_relaxation": {"source": "a calculated one from the Alexandria database", "space_group": "I4/mmm", "cell": {"a": 5.961, "c": 8.896}, "sites": [["Rb", "4d", 0, 0.5, 0.25], ["Fe", "2a", 0, 0, 0], ["Cr", "2b", 0, 0, 0.5], ["F", "4e", 0, 0, 0.2256], ["F", "8h", 0.2579, 0.2579, 0]]}}, "notes_on_the_results": {"notes": ["Through its 6 F, Fe shares corners with 6 Cr. Through its 6 F, Cr shares corners with 6 Fe. That count leaves out Rb.", "The lowest calculated mixture of competing phases rests on the fitted energy of Fe, with which that metal's compounds are usually off by 0.1 eV for each of its atoms, and seldom by over 0.3. Alloys and other metal-rich compounds of Fe are left out in r²SCAN+U, and one of them might lower the mixture.", "Occupations of the d shells' natural orbitals, out of 1 for each spin, with U = 1 eV on Cr and 2.5 eV on Fe: Fe, majority 1.00 × 3, 0.99 × 2 and minority 0.99, 0.11, 0.05, 0.03 × 2; Cr, majority 0.99 × 2, 0.98, 0.95, 0.18 and minority 0.13, 0.06 × 2, 0.04 × 2.", "The electrons with a U may settle in several states, and this is the lowest that a search found in this cell."]}, "run_times": {"relaxation_and_ground_state": ["The learned potential PET-OMat, first guess at the structure, which DFT may not use (10 atoms): 19 s on 4 vCPUs (AMD EPYC).", "r²SCAN+U single point, 15 runs (spin-polarised): from 6 s (10 atoms, 75 k-points, light settings) to 19 s (10 atoms, 245 k-points) on 4 vCPUs (Intel Xeon), summing to 3.2 min.", "r²SCAN+U single point (20 atoms, 150 k-points, spin-polarised): 13 s on 16 vCPUs (Intel Xeon).", "r²SCAN+U search for the lowest filling of the orbitals, 2 runs (spin-polarised, light settings): 9 s (20 atoms, 8 k-points) and 3.1 min (10 atoms, 16 k-points) on 4 vCPUs (Intel Xeon).", "r²SCAN+U relaxation (10 atoms, 75 k-points, spin-polarised, 6 steps): 20 s on 4 vCPUs (Intel Xeon).", "r²SCAN+U single point with band energies, 3 runs (20 atoms, 150 k-points, spin-polarised): from 25 s (bands at 41 k-points) to 58 s (bands at 65 k-points) on 16 vCPUs (Intel Xeon), summing to 1.9 min.", "Together these used 61 vCPU-minutes."]}}